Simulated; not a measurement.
{"material": "Fm-3m LaBi(100) on P2₁/c MoO₂(010)", "family": "joints between two conductors", "design": {"substrate": "MoO2", "film": "LaBi", "fit": 1}, "method": "One abrupt interface between two stoichiometric slabs in vacuum, at 0 K, with the film strained to the substrate. Indices are on the axes of each space group's standard setting. Each crystal was relaxed beforehand in r²SCAN+rVV10 in VASP. The learned potential PET-MAD ranked its faces and endings, and with D3 chose the arrangement, and but for magnetic metals and some other magnets set the film's thinning and inner displacements and each slab's far face, which DFT holds as they are. r²SCAN+rVV10 in our DFT code (PAW, 480 eV, dipole correction) relaxed up to 6 Å on each side of the interface, and the same atoms of each slab alone, for up to three pairs of endings. The values are those of the pair with the highest work of separation less the cost of its two cuts, which is the potential's less what the bare slabs gain in DFT.", "check_against_measurements": {"summary": "The works were compared with published values for 30 pairs. The 6 pairs of solid elements, whose values rest on estimated surface energies, were 0.27 J/m² off (root mean square), but the 24 of a metal on a carbide, nitride or boride, mostly measured as liquid drops and then raised by 28% (the median by which the solid metals' calculated surface energies exceed their liquids' measured surface tensions), were 1.3 J/m² too high on average, and their differences hardly beat predicting none (1.15 against 1.26 J/m²). The work functions of 41 faces, nearly all of elements, were 0.31 eV off, and 0.11 eV too low on average. Works between other compounds, and the distance, are unchecked. About a fifth of the library was added after this comparison: most of its magnets, ordered alloys and semimetals, every crystal of over 24 atoms, and those with Pr, Nd or a noble gas.", "properties": {"work of separation": {"bar": "missed, with an error in a change of 1.18 J/m², against a bar of 0.45 and 1.44 for predicting no change", "least_change_taken_as_resolved": "1.45 J/m²"}, "contact potential": {"bar": "missed, with an error in a change of 0.41 eV, against a bar of 0.30 and 0.82 for predicting no change", "least_change_taken_as_resolved": "0.45 eV"}}}, "warnings": ["MoO₂ is taken to have no magnetic order, and so has no spin here, whether or not r²SCAN would give it a moment.", "Nothing tests how far the two crystals would react in time, or whether this interface could be grown. Other faces, endings or oxygen contents can give very different values."], "caution": "Some of these results are doubtful; see the notes after them.", "substrate": {"formula": "MoO2", "space_group": "P2_1/c", "lattice_lengths_A": [5.534, 4.865, 5.636], "face": "(010)", "cells_in_the_ending": 1, "outer_planes_before_relaxing": "O₂, Mo₂ at 1.1 Å, O₂ at 2.1 Å, O₂ at 2.5 Å", "on_the_relaxed_bare_face": "each element's outermost atom lies at a depth of 0.0 Å for O and 1.3 Å for Mo", "bare_work_function_eV": 6.12}, "film": {"formula": "LaBi", "space_group": "Fm-3m", "lattice_lengths_A": [6.63, 6.63, 6.63], "face": "(100)", "cells_in_the_ending": 1, "outer_planes_before_relaxing": "LaBi, LaBi at 3.3 Å", "on_the_relaxed_bare_face": "each element's outermost atom lies at a depth of 0.0 Å for Bi and 0.2 Å for La", "note": "The lattice lengths are the unstrained crystal's, and the bare levels the strained film's.", "bare_work_function_eV": 3.83}, "fit": "6 cells of LaBi(100) on 5 of MoO₂(010), with [01-1] along [201], in 134.8 Å² and 198 atoms; the film is strained by +2.1% and +0.1% in the plane and −0.1% along its normal", "values": {"work_of_separation_J_per_m2": 1.19, "shortest_distance_across_A": 2.24, "contact_potential_eV": -2.29}, "standard_errors": {"contact_potential_eV": 0.11}, "definitions": {"work_of_separation_J_per_m2": "The energy to part the interface into two relaxed slabs, with the film still strained.", "shortest_distance_across_A": "The shortest distance between an atom of the substrate and one of the film.", "contact_potential_eV": "The film's work function less the substrate's, on the bare faces that join.", "standard_errors": "Rough allowances for tied endings, a field in a slab, charge in r²SCAN's bands or a semimetal's gap on the k-mesh. They aren't statistical, and leave out the method's own error."}, "search": ["the learned potential PET-MAD, with D3's dispersion, relaxed 32 placings, and has a work of separation of 0.98 J/m² for this one", "MoO₂ ends, before relaxing and in one cell of its face, in O₂, Mo₂ at 1.1 Å, O₂ at 2.1 Å, O₂ at 2.5 Å", "LaBi ends, before relaxing and in one cell of its face, in LaBi, LaBi at 3.3 Å"], "other_endings": [], "bonding": "shortest distance across 2.24 Å (La–O, the film's atom first); contacts within 1.17 times their covalent radii and 0.7 Å of both atoms' shortest: La–O 7.4 per nm² at 2.24–2.55 Å, Bi–Mo 2.2 per nm² at 3.00–3.24 Å", "structure": {"cell_A": [[-8.232, 4.871, 0.0], [-11.204, -9.742, 0.0], [0.0, 0.0, 38.4]], "symbols": "O O Mo Mo O O O O Mo Mo O O O O Mo Mo O O O O Mo Mo O O O O Mo Mo O O O O Mo Mo O O O O Mo Mo O O O O Mo Mo O O O O Mo Mo O O O O Mo Mo O O O O Mo Mo O O O O Mo Mo O O O O Mo Mo O O O O Mo Mo O O O O Mo Mo O O O O Mo Mo O O O O Mo Mo O O O O Mo Mo O O O O Mo Mo O O O O Mo Mo O O O O Mo Mo O O O O Mo Mo O O O O Mo Mo O O O O Mo Mo O O O O Mo Mo O O La Bi La Bi La Bi La Bi La Bi La Bi La Bi La Bi La Bi La Bi La Bi La Bi La Bi La Bi La Bi La Bi La Bi La Bi La Bi La Bi La Bi La Bi La Bi La Bi", "substrate_atoms": 150, "positions_from_the_learned_potential_A": [[-13.74, -4.86, 7.09], [-14.76, -2.17, 7.39], [-9.0, -3.78, 8.44], [-7.64, -5.98, 8.54], [-10.67, -2.93, 9.31], [-12.08, -0.64, 9.37], [-13.45, -3.04, 9.76], [-6.47, -5.31, 9.84], [-11.84, -3.49, 10.86], [-13.15, -1.39, 10.92], [-10.27, -4.43, 11.8], [-11.52, -1.84, 11.91], [-12.95, -4.29, 12.22], [-14.39, -2.0, 12.31], [-9.04, -3.83, 13.26], [-7.7, -5.91, 13.34], [-10.59, -2.89, 14.27], [-12.04, -0.61, 14.33], [-13.44, -3.07, 14.67], [-6.45, -5.28, 14.75], [-11.82, -3.49, 15.69], [-13.12, -1.41, 15.72], [-10.24, -4.44, 16.68], [-11.52, -1.87, 16.84], [-12.94, -4.25, 17.29], [-14.36, -1.96, 17.11], [-9.08, -3.84, 17.99], [-7.69, -5.91, 18.06], [-10.34, -3.0, 19.22], [-12.51, -0.6, 19.1], [-8.21, -4.86, 7.09], [-9.22, -2.17, 7.39], [-11.7, 1.09, 8.44], [-10.34, -1.11, 8.54], [-5.13, -2.93, 9.31], [-6.54, -0.64, 9.37], [-7.92, -3.04, 9.76], [-9.17, -0.44, 9.84], [-6.31, -3.49, 10.86], [-7.61, -1.39, 10.92], [-12.97, 0.44, 11.8], [-5.98, -1.84, 11.91], [-7.41, -4.29, 12.22], [-8.86, -2.0, 12.31], [-11.74, 1.04, 13.26], [-10.4, -1.04, 13.34], [-5.05, -2.87, 14.24], [-6.51, -0.59, 14.39], [-7.94, -3.01, 14.7], [-9.2, -0.46, 14.83], [-6.27, -3.43, 15.64], [-7.62, -1.37, 15.81], [-12.95, 0.46, 16.59], [-5.96, -1.84, 16.86], [-7.33, -4.24, 17.12], [-8.83, -1.91, 17.4], [-11.89, 0.98, 18.02], [-10.57, -1.09, 18.37], [-4.41, -2.72, 19.36], [-6.68, -0.54, 19.14], [-10.91, 0.01, 7.09], [-3.69, -2.17, 7.39], [-6.16, 1.09, 8.44], [-4.8, -1.11, 8.54], [-7.83, 1.94, 9.31], [-1.01, -0.64, 9.37], [-10.61, 1.83, 9.76], [-3.63, -0.44, 9.84], [-9.01, 1.38, 10.86], [-2.08, -1.39, 10.92], [-7.43, 0.44, 11.8], [-8.68, 3.04, 11.91], [-10.11, 0.59, 12.22], [-3.33, -2.0, 12.31], [-6.2, 1.04, 13.26], [-4.86, -1.04, 13.34], [-7.76, 1.98, 14.3], [-0.96, -0.6, 14.39], [-10.64, 1.8, 14.69], [-3.63, -0.46, 14.78], [-9.0, 1.36, 15.71], [-2.11, -1.43, 15.76], [-7.44, 0.49, 16.75], [-8.73, 2.98, 16.9], [-10.13, 0.59, 17.33], [-3.3, -1.94, 17.27], [-6.21, 1.09, 18.06], [-4.9, -1.02, 18.25], [-6.77, 2.44, 19.42], [-11.19, -9.66, 19.49], [-5.37, 0.01, 7.09], [-6.39, 2.7, 7.39], [-11.83, -8.65, 8.44], [-7.5, 3.77, 8.54], [-13.5, -7.8, 9.31], [-14.91, -5.51, 9.37], [-5.08, 1.83, 9.76], [-17.54, -5.31, 9.84], [-3.47, 1.38, 10.86], [-15.98, -6.26, 10.92], [-1.9, 0.44, 11.8], [-14.35, -6.71, 11.91], [-4.58, 0.59, 12.22], [-6.03, 2.87, 12.31], [-11.87, -8.7, 13.26], [-7.56, 3.83, 13.34], [-13.41, -7.76, 14.27], [-14.86, -5.47, 14.33], [-5.05, 1.82, 14.65], [-17.51, -5.29, 14.73], [-3.43, 1.39, 15.67], [-15.93, -6.26, 15.71], [-1.9, 0.4, 16.73], [-14.33, -6.72, 16.83], [-4.54, 0.63, 17.19], [-6.01, 2.92, 17.08], [-11.9, -8.65, 17.97], [-7.51, 3.81, 18.03], [-13.09, -7.77, 19.22], [-15.31, -5.41, 19.05], [-19.28, -4.86, 7.09], [-12.06, -7.04, 7.39], [-14.53, -3.78, 8.44], [-13.17, -5.98, 8.54], [-16.2, -2.93, 9.31], [-9.38, -5.51, 9.37], [-10.75, -7.91, 9.76], [-12.0, -5.31, 9.84], [-17.38, -3.49, 10.86], [-10.45, -6.26, 10.92], [-15.8, -4.43, 11.8], [-8.82, -6.71, 11.91], [-18.48, -4.29, 12.22], [-11.7, -6.87, 12.31], [-14.57, -3.83, 13.26], [-13.23, -5.91, 13.34], [-16.1, -2.86, 14.24], [-9.34, -5.47, 14.36], [-10.77, -7.91, 14.66], [-12.03, -5.33, 14.81], [-17.32, -3.46, 15.61], [-10.45, -6.28, 15.74], [-15.76, -4.37, 16.6], [-8.81, -6.72, 16.8], [-18.38, -4.24, 17.14], [-11.64, -6.8, 17.33], [-14.67, -3.83, 18.02], [-13.37, -5.9, 18.35], [-15.22, -2.5, 19.37], [-9.26, -5.41, 19.2], [-10.57, -1.01, 31.16], [-9.69, -4.25, 31.31], [-7.33, -0.2, 28.03], [-10.57, -1.01, 27.96], [-10.56, -1.02, 24.61], [-7.32, -0.21, 24.72], [-7.34, -0.14, 21.23], [-10.43, -0.86, 21.4], [-6.45, -3.44, 31.16], [-13.81, -1.82, 31.31], [-3.21, -2.64, 28.03], [-6.45, -3.45, 27.96], [-6.51, -3.47, 24.66], [-3.26, -2.64, 24.77], [-3.51, -2.64, 21.48], [-6.76, -3.53, 21.46], [-8.82, -7.5, 31.16], [-16.17, -5.88, 31.31], [-13.8, -1.82, 28.03], [-8.82, -7.51, 27.96], [-8.76, -7.51, 24.74], [-13.77, -1.81, 24.62], [-13.66, -1.62, 20.92], [-8.99, -7.72, 21.66], [-12.93, -5.07, 31.16], [-12.06, -8.31, 31.31], [-9.69, -4.26, 28.03], [-12.93, -5.07, 27.96], [-12.98, -5.05, 24.51], [-9.76, -4.26, 24.7], [-9.85, -4.37, 21.15], [-13.03, -5.03, 21.22], [-8.21, 3.05, 31.16], [-7.33, -0.2, 31.31], [-16.17, -5.88, 28.03], [-8.21, 3.05, 27.96], [-8.16, 3.07, 24.81], [-16.16, -5.91, 24.63], [-16.41, -6.0, 20.95], [-8.64, 2.87, 21.78], [-4.09, 0.62, 31.16], [-3.21, -2.63, 31.31], [-12.05, -8.32, 28.03], [-4.09, 0.61, 27.96], [-4.12, 0.62, 24.62], [-12.09, -8.29, 24.71], [-12.17, -8.44, 21.3], [-4.14, 0.54, 21.27]], "relaxed_positions_A": [[-13.74, -4.86, 7.09], [-14.76, -2.17, 7.39], [-9.0, -3.78, 8.44], [-7.64, -5.98, 8.54], [-10.67, -2.93, 9.31], [-12.08, -0.64, 9.37], [-13.45, -3.04, 9.76], [-6.47, -5.31, 9.84], [-11.84, -3.49, 10.86], [-13.15, -1.39, 10.92], [-10.27, -4.43, 11.8], [-11.52, -1.84, 11.91], [-12.95, -4.29, 12.22], [-14.39, -2.0, 12.31], [-9.04, -3.83, 13.26], [-7.7, -5.91, 13.34], [-10.6, -2.89, 14.25], [-12.05, -0.62, 14.33], [-13.46, -3.08, 14.68], [-6.46, -5.3, 14.75], [-11.83, -3.48, 15.7], [-13.14, -1.43, 15.73], [-10.23, -4.43, 16.66], [-11.49, -1.84, 16.78], [-12.94, -4.21, 17.27], [-14.35, -1.93, 17.18], [-9.09, -3.83, 18.02], [-7.71, -5.82, 18.13], [-10.44, -3.0, 19.16], [-12.46, -0.68, 19.05], [-8.21, -4.86, 7.09], [-9.22, -2.17, 7.39], [-11.7, 1.09, 8.44], [-10.34, -1.11, 8.54], [-5.13, -2.93, 9.31], [-6.54, -0.64, 9.37], [-7.92, -3.04, 9.76], [-9.17, -0.44, 9.84], [-6.31, -3.49, 10.86], [-7.61, -1.39, 10.92], [-12.97, 0.44, 11.8], [-5.98, -1.84, 11.91], [-7.41, -4.29, 12.22], [-8.86, -2.0, 12.31], [-11.74, 1.04, 13.26], [-10.4, -1.04, 13.34], [-5.05, -2.88, 14.23], [-6.51, -0.6, 14.38], [-7.94, -3.0, 14.69], [-9.19, -0.46, 14.82], [-6.29, -3.44, 15.66], [-7.6, -1.38, 15.82], [-12.95, 0.46, 16.58], [-5.93, -1.85, 16.83], [-7.37, -4.24, 17.06], [-8.8, -1.93, 17.39], [-11.86, 0.96, 18.01], [-10.56, -1.05, 18.34], [-4.44, -2.8, 19.33], [-6.64, -0.59, 19.11], [-10.91, 0.01, 7.09], [-3.69, -2.17, 7.39], [-6.16, 1.09, 8.44], [-4.8, -1.11, 8.54], [-7.83, 1.94, 9.31], [-1.01, -0.64, 9.37], [-10.61, 1.83, 9.76], [-3.63, -0.44, 9.84], [-9.01, 1.38, 10.86], [-2.08, -1.39, 10.92], [-7.43, 0.44, 11.8], [-8.68, 3.04, 11.91], [-10.11, 0.59, 12.22], [-3.33, -2.0, 12.31], [-6.2, 1.04, 13.26], [-4.86, -1.04, 13.34], [-7.75, 1.99, 14.28], [-0.97, -0.61, 14.37], [-10.64, 1.79, 14.71], [-3.63, -0.47, 14.78], [-8.99, 1.36, 15.72], [-2.1, -1.45, 15.77], [-7.42, 0.5, 16.73], [-8.71, 2.99, 16.91], [-10.08, 0.6, 17.31], [-3.27, -1.92, 17.31], [-6.18, 1.1, 18.05], [-4.87, -0.99, 18.27], [-6.68, 2.41, 19.42], [-11.34, -9.64, 19.4], [-5.37, 0.01, 7.09], [-6.39, 2.7, 7.39], [-11.83, -8.65, 8.44], [-7.5, 3.77, 8.54], [-13.5, -7.8, 9.31], [-14.91, -5.51, 9.37], [-5.08, 1.83, 9.76], [-17.54, -5.31, 9.84], [-3.47, 1.38, 10.86], [-15.98, -6.26, 10.92], [-1.9, 0.44, 11.8], [-14.35, -6.71, 11.91], [-4.58, 0.59, 12.22], [-6.03, 2.87, 12.31], [-11.87, -8.7, 13.26], [-7.56, 3.83, 13.34], [-13.42, -7.75, 14.24], [-14.87, -5.47, 14.33], [-5.06, 1.82, 14.64], [-17.52, -5.3, 14.75], [-3.45, 1.4, 15.66], [-15.93, -6.27, 15.7], [-1.9, 0.43, 16.66], [-14.31, -6.7, 16.78], [-4.54, 0.63, 17.15], [-5.98, 2.91, 17.09], [-11.96, -8.61, 17.92], [-7.48, 3.77, 18.06], [-13.15, -7.75, 19.14], [-15.31, -5.44, 19.05], [-19.28, -4.86, 7.09], [-12.06, -7.04, 7.39], [-14.53, -3.78, 8.44], [-13.17, -5.98, 8.54], [-16.2, -2.93, 9.31], [-9.38, -5.51, 9.37], [-10.75, -7.91, 9.76], [-12.0, -5.31, 9.84], [-17.38, -3.49, 10.86], [-10.45, -6.26, 10.92], [-15.8, -4.43, 11.8], [-8.82, -6.71, 11.91], [-18.48, -4.29, 12.22], [-11.7, -6.87, 12.31], [-14.57, -3.83, 13.26], [-13.23, -5.91, 13.34], [-16.12, -2.87, 14.23], [-9.34, -5.48, 14.35], [-10.77, -7.91, 14.68], [-12.02, -5.34, 14.81], [-17.34, -3.46, 15.64], [-10.43, -6.27, 15.75], [-15.78, -4.39, 16.59], [-8.77, -6.73, 16.83], [-18.42, -4.25, 17.15], [-11.59, -6.79, 17.35], [-14.7, -3.81, 18.02], [-13.4, -5.82, 18.32], [-15.35, -2.58, 19.4], [-9.27, -5.4, 19.26], [-10.55, -1.01, 31.06], [-9.67, -4.26, 31.21], [-7.31, -0.2, 27.93], [-10.55, -1.01, 27.86], [-10.56, -1.03, 24.58], [-7.3, -0.23, 24.62], [-7.33, -0.16, 21.2], [-10.4, -0.87, 21.37], [-6.43, -3.44, 31.06], [-13.79, -1.82, 31.21], [-3.19, -2.64, 27.93], [-6.43, -3.45, 27.86], [-6.5, -3.49, 24.53], [-3.25, -2.64, 24.69], [-3.48, -2.7, 21.42], [-6.78, -3.62, 21.19], [-8.8, -7.5, 31.06], [-16.15, -5.88, 31.21], [-13.78, -1.82, 27.93], [-8.8, -7.51, 27.86], [-8.75, -7.49, 24.62], [-13.77, -1.82, 24.52], [-13.6, -1.7, 20.87], [-8.96, -7.77, 21.44], [-12.91, -5.07, 31.06], [-12.03, -8.31, 31.21], [-9.67, -4.26, 27.93], [-12.91, -5.07, 27.86], [-12.95, -5.06, 24.52], [-9.72, -4.27, 24.62], [-9.93, -4.29, 21.18], [-13.05, -5.08, 21.21], [-8.19, 3.05, 31.06], [-7.31, -0.2, 31.21], [-16.15, -5.88, 27.93], [-8.19, 3.05, 27.86], [-8.16, 3.06, 24.68], [-16.15, -5.92, 24.55], [-16.32, -6.08, 21.0], [-8.6, 2.9, 21.6], [-4.07, 0.62, 31.06], [-3.19, -2.63, 31.21], [-12.03, -8.32, 27.93], [-4.07, 0.61, 27.86], [-4.11, 0.59, 24.54], [-12.03, -8.3, 24.61], [-12.21, -8.39, 21.27], [-4.12, 0.44, 21.07]], "largest_force_eV_per_A": 0.071}, "notes_on_the_results": {"warnings": ["LaBi has few states at its Fermi level, which its faces, strain or doping can therefore move, and it's calculated without spin–orbit coupling. On this k-mesh its slab shows a gap of 0.22 eV, within which that level is unsure, and the standard errors allow half of it."]}, "run_times": ["structure search with the learned potential PET-MAD and D3 (198 atoms): 485 s on 16 vCPUs (AMD EPYC).", "r²SCAN+rVV10 relaxation of a slab in our DFT code, 3 runs (48 to 198 atoms): 58 to 1,057 s each on 16 vCPUs (AMD EPYC, Intel Xeon).", "r²SCAN+rVV10 single point of a slab in our DFT code (198 atoms): 388 s on 60 vCPUs (Intel Xeon).", "r²SCAN+rVV10 single point of a slab in our DFT code, 2 runs (48 to 150 atoms): 54 to 310 s each on 16 vCPUs (AMD EPYC)."]}